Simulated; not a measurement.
{"formula": "C10H7N3S2", "space_group": "P2_1/m", "property": "band gap", "method": {"name": "HSE06, without phonons or spin–orbit coupling, but for the values that name the coupling", "program": "dft", "known_error": ""}, "notes": ["Coordinates of k are in the reciprocal axes of the conventional cell."], "structure": {"cell": {"a": 5.627, "b": 6.899, "c": 12.923, "beta": 98.4}, "sites": [["C", "2e", 0.0193, 0.25, 0.0696], ["C", "2e", 0.1927, 0.25, 0.9123], ["C", "2e", 0.2074, 0.25, 0.2761], ["C", "2e", 0.3388, 0.25, 0.8257], ["C", "2e", 0.6318, 0.25, 0.4138], ["C", "2e", 0.8495, 0.25, 0.4855], ["C", "4f", 0.3129, 0.0739, 0.3101], ["C", "4f", 0.4739, 0.5733, 0.621], ["H", "2e", 0.53, 0.25, 0.8547], ["H", "4f", 0.2284, 0.5605, 0.281], ["H", "4f", 0.2937, 0.1219, 0.7773], ["H", "4f", 0.3856, 0.0609, 0.5944], ["N", "2e", 0.0252, 0.25, 0.5445], ["N", "2e", 0.858, 0.25, 0.986], ["N", "2e", 0.9584, 0.25, 0.8965], ["S", "2e", 0.3127, 0.25, 0.0439], ["S", "2e", 0.9269, 0.25, 0.1928]], "relaxed_in": "r²SCAN+rVV10", "starting_structure": "a measured one from the Crystallography Open Database"}, "values": {"band_gap_eV": 3.28, "gap_type": "direct", "valence_top_at": "zone-boundary point k = (0.5, 0, −0.5)", "conduction_bottom_at": "zone-boundary point k = (0.5, 0, −0.5)", "least_direct_gap_eV": 3.28, "band_gap_with_spin_orbit_eV": 3.28}, "ground_state": {"method": "r²SCAN+rVV10", "program": "dft", "energy_above_hull_meV_per_atom": 294, "band_gap_eV": 2.46, "magnetic_order": "none"}, "notes_on_the_results": {"notes": ["Spin–orbit coupling doesn't change the gap in r²SCAN on this structure, and so is taken not to change HSE06's.", "The remaining notes are on the crystal's structure and ground state.", "Its volume ends 5% smaller than in the measured structure from which it began. The calculation leaves out thermal and zero-point expansion."]}, "run_times": {"this_property": ["HSE06 single point with band energies (44 atoms, 24 k-points, bands at 4 k-points): 19 s on 32 vCPUs (Intel Xeon).", "r²SCAN single point, 2 runs (44 atoms): 7 s (24 k-points) and 12 s (84 k-points) on 16 vCPUs (AMD EPYC).", "r²SCAN single point with band energies, 2 runs (44 atoms, 24 k-points): 7 s (bands at 17 k-points) and 16 s (bands at 61 k-points) on 16 vCPUs (AMD EPYC).", "r²SCAN+SOC single point with band energies (44 atoms, 24 k-points, with a search for the band edges over many further k-points): 20 s on 16 vCPUs (AMD EPYC).", "Together these used 27 vCPU-minutes.", "Of these, the runs added for a study of the band edges with spin–orbit coupling (methods run: r²SCAN, r²SCAN+SOC) used 17 vCPU-minutes.", "A calculation may also rest on runs that weren't added for it."]}}